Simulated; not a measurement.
{"material": "amorphous SiO₂/largely crystalline HfO₂ with an oxide layer of 75% Ge and 25% Ba", "family": "dipole layers between amorphous silica and largely crystalline hafnia", "design": {"dopant": "Ba", "codopant": "Ge", "share": 75}, "added_cations_1e14_per_cm2": {"Ba": 1.81, "Ge": 5.44}, "method": "Learned potentials made this structure. NEP89 quenched the two films, and PET-MAD relaxed them, and then, with every mass set to 25 u, melted the middle of the stack at 5000 K, held it at 3200 K for 4.5 ps, cooled it to 1400 K in 9 ps and then to 100 K, and relaxed it. r²SCAN at 500 eV (PAW, Γ point, dipole correction) then relaxed it for up to 12 steps, towards 0.12 eV/Å. Atoms tagged 0 stayed where the potentials put them, and those tagged 2 moved as one body. The undoped stacks' and crystalline oxides' values were calculated beforehand in the DFT code, with the same PAW files. A threshold shift is the vacuum step of a blank, which is the same stack with a layer of HfO₂, less this stack's.", "check_against_measurements": "This method missed its check: for six elements, differences between mean shifts were 0.32 V off, where 0.25 was allowed and predicting no change gives 0.44. That supports a large change's direction, and not its size. The other quantities are unchecked. No measured shift was compared for Ba. No measured shift was compared for Ge.", "limits": "There is no silicon channel, gate metal or fixed charge, and the layer was put at the interface by hand. The potentials have no explicit long-range electrostatics. PET-MAD's energies favour large dipoles more than r²SCAN's do, so it probably exaggerates differences between layers. The slab's free faces can set its gap. The melt's height is fixed by an assumed volume for each oxide, which the added thickness mostly repeats.", "note": "This is one small glass. Its step scatters from glass to glass by 0.6 to 1.2 V, depending on the layer, so only the mean of many is a prediction. A state's shares are as the DFT code divides it among the atoms, and another division would give other shares.", "zero_of_the_shifts": "The blank only adds HfO₂ to HfO₂, which should shift nothing, yet its vacuum step lies 0.26 ± 0.05 V from that of the stack with no layer, for an unknown cause. So the zero of these shifts is unsure by about that much, and those from the blank were mostly more negative than the measured ones.", "threshold_shift_of_all_cells_V": {"mean": -0.513, "standard_error": 0.077, "cells": 126, "mean_from_the_stack_with_no_layer": -0.243}, "r2SCAN": {"vacuum_step_hafnia_less_silica_eV": -0.491, "slab_gap_eV": 4.127, "highest_filled_state_shares": {"O": 0.96, "Si": 0.0, "Hf": 0.04, "Ge": 0.0, "Ba": 0.0}, "lowest_empty_state_shares": {"O": 0.62, "Si": 0.06, "Hf": 0.1, "Ge": 0.19, "Ba": 0.03}, "threshold_shift_V": -1.331, "largest_force_left_eV_per_angstrom": 0.088, "dopants": {"Ba": {"effective_coordination_number": 5.55, "oxygen_bond_angstrom": 2.694, "share_of_its_oxygens_on_Si": 0.36, "share_of_its_oxygens_on_Hf": 0.64}, "Ge": {"effective_coordination_number": 4.11, "oxygen_bond_angstrom": 1.769, "share_of_its_oxygens_on_Si": 0.2, "share_of_its_oxygens_on_Hf": 0.55}}, "Si_O_Si_bridges": 45, "oxygens_on_one_Si": 6, "O_O_bonds": 0}, "structure_from_the_learned_potentials": {"cell_angstrom": [10.5, 10.5, 29.0], "elements": "O O Si O O O O O O Si Si Si Si O O Si O Si O O O Si Si O O Si O O Si O O O O Si O Si Si O O Si O O O O O O O O Si O O O Si O O O O Si Si Si Si O Si Si O O O O O Si O O Hf O O Hf O Hf Hf O O O Hf Hf O O Hf O Hf O Hf O O O Hf O Hf O O O O O Hf O O O O O O O O O O O O O O O O Hf O O Hf Hf O O O Hf O O Hf Hf O O O Hf O O Hf Hf O Hf Hf Hf O O Ge O Ge O O O O Ge Ge O O O O O Ge O Ge Ba Ba O", "tags": "1100100101001000111011101110101010011110011010010110010101100001001110102121212121212111222222121111122122221112111121111112112222112222122121221111111111111111111111", "positions_angstrom": [[8.66, 3.199, 12.246], [4.324, 8.692, 9.703], [0.344, 5.976, 6.048], [9.718, 9.804, 5.237], [1.663, 2.415, 10.139], [4.152, 6.838, 7.735], [7.251, 0.693, 5.121], [9.888, 4.691, 10.74], [0.529, 8.757, 7.356], [6.893, 10.103, 11.184], [0.458, 9.596, 8.728], [3.5, 6.407, 6.308], [5.892, 5.553, 11.558], [6.832, 5.11, 6.598], [0.654, 3.058, 7.78], [5.507, 4.121, 6.467], [6.737, 10.345, 9.595], [9.364, 8.512, 11.054], [7.93, 5.535, 8.985], [6.113, 8.684, 7.741], [0.644, 3.269, 12.953], [5.532, 3.575, 9.538], [8.691, 5.729, 10.387], [4.323, 5.068, 5.851], [10.163, 8.485, 12.5], [3.03, 9.319, 10.465], [5.482, 4.27, 12.439], [5.189, 3.599, 7.975], [0.444, 2.1, 9.102], [5.562, 2.706, 5.595], [7.51, 5.738, 11.496], [8.28, 10.356, 7.324], [7.681, 0.961, 11.624], [6.818, 10.139, 8.008], [4.544, 0.043, 5.205], [3.106, 2.015, 10.795], [4.526, 3.209, 13.213], [5.568, 9.677, 12.032], [9.811, 9.571, 9.907], [5.759, 1.071, 5.758], [3.595, 9.379, 7.355], [5.26, 6.954, 12.047], [4.405, 2.54, 10.038], [9.48, 6.137, 6.978], [3.302, 2.557, 12.307], [8.721, 3.647, 7.329], [3.735, 7.748, 5.346], [1.711, 9.002, 9.613], [0.486, 8.895, 5.721], [9.525, 2.086, 9.946], [9.484, 7.116, 10.31], [1.92, 6.02, 6.526], [4.563, 8.34, 8.159], [7.002, 3.005, 10.026], [1.916, 9.595, 5.277], [5.357, 5.1, 10.086], [0.292, 7.362, 5.152], [4.665, 8.376, 12.523], [8.203, 2.352, 10.921], [8.717, 0.44, 5.853], [3.476, 9.358, 5.727], [0.119, 4.393, 5.57], [10.071, 3.192, 6.564], [10.024, 4.181, 12.32], [9.642, 1.796, 5.851], [0.574, 0.648, 8.352], [3.153, 8.604, 11.916], [3.092, 0.401, 10.759], [3.895, 3.965, 14.449], [8.234, 5.179, 7.465], [7.846, 8.836, 11.442], [5.866, 0.78, 7.354], [6.589, 5.909, 22.352], [4.478, 8.346, 14.127], [4.841, 7.022, 22.061], [4.636, 4.305, 16.335], [6.588, 4.536, 23.824], [4.727, 4.351, 19.776], [1.342, 3.245, 23.452], [8.012, 8.027, 19.528], [3.091, 4.536, 23.823], [8.404, 2.746, 18.483], [8.341, 8.495, 23.448], [3.098, 1.87, 18.142], [1.343, 9.75, 21.866], [2.962, 2.934, 16.563], [8.142, 4.248, 19.878], [0.274, 3.962, 17.885], [3.089, 5.909, 22.35], [3.09, 9.786, 23.824], [10.09, 0.662, 22.348], [10.09, 4.538, 23.825], [3.091, 2.095, 23.879], [6.591, 7.345, 23.877], [1.354, 9.917, 19.609], [1.342, 4.5, 21.868], [0.879, 9.122, 16.49], [9.972, 5.297, 20.25], [7.399, 7.348, 16.66], [6.444, 3.049, 20.084], [2.032, 10.004, 14.866], [8.339, 4.5, 21.869], [8.341, 3.245, 23.452], [4.916, 3.117, 18.15], [10.091, 2.097, 23.876], [3.09, 7.345, 23.875], [4.841, 1.774, 22.062], [10.091, 7.348, 23.876], [1.758, 0.337, 17.836], [10.451, 9.056, 18.342], [5.084, 5.608, 18.194], [8.339, 9.75, 21.864], [9.335, 2.383, 16.025], [10.12, 0.381, 20.25], [6.295, 5.061, 15.475], [3.037, 0.563, 20.224], [8.34, 7.025, 22.061], [3.228, 5.792, 20.135], [6.601, 5.624, 20.245], [6.482, 1.773, 18.463], [5.253, 8.151, 18.651], [8.074, 5.16, 18.099], [8.536, 9.848, 19.525], [6.59, 0.659, 22.352], [8.143, 7.044, 14.107], [2.756, 3.362, 19.475], [10.09, 9.788, 23.818], [1.342, 8.495, 23.448], [4.84, 9.747, 21.867], [1.342, 1.777, 22.061], [6.848, 6.871, 18.472], [1.263, 4.876, 19.441], [4.841, 4.498, 21.866], [6.591, 2.095, 23.878], [6.591, 9.786, 23.823], [4.841, 8.493, 23.45], [2.888, 8.59, 19.481], [8.34, 1.776, 22.06], [3.09, 0.66, 22.352], [3.424, 6.974, 18.115], [1.34, 7.025, 22.06], [4.626, 9.708, 19.732], [10.09, 5.91, 22.352], [4.841, 3.244, 23.45], [1.53, 6.406, 18.26], [6.366, 2.23, 16.394], [7.695, 6.064, 15.527], [9.11, 4.977, 15.771], [8.656, 0.773, 16.174], [10.226, 5.625, 13.133], [0.34, 7.587, 15.175], [2.965, 8.49, 16.672], [7.954, 0.258, 17.724], [3.606, 9.363, 15.254], [5.997, 1.165, 15.067], [6.676, 0.241, 20.043], [7.558, 0.388, 14.833], [3.406, 5.818, 16.412], [5.491, 1.954, 13.61], [4.736, 0.113, 15.657], [9.844, 7.232, 13.784], [4.757, 0.598, 18.307], [9.158, 3.81, 17.162], [0.374, 0.803, 13.339], [1.354, 4.683, 15.316], [10.007, 10.296, 15.673]]}, "structure_after_r2SCAN": {"cell_angstrom": [10.5, 10.5, 29.0], "elements": "O O Si O O O O O O Si Si Si Si O O Si O Si O O O Si Si O O Si O O Si O O O O Si O Si Si O O Si O O O O O O O O Si O O O Si O O O O Si Si Si Si O Si Si O O O O O Si O O Hf O O Hf O Hf Hf O O O Hf Hf O O Hf O Hf O Hf O O O Hf O Hf O O O O O Hf O O O O O O O O O O O O O O O O Hf O O Hf Hf O O O Hf O O Hf Hf O O O Hf O O Hf Hf O Hf Hf Hf O O Ge O Ge O O O O Ge Ge O O O O O Ge O Ge Ba Ba O", "tags": "1100100101001000111011101110101010011110011010010110010101100001001110102121212121212111222222121111122122221112111121111112112222112222122121221111111111111111111111", "positions_angstrom": [[8.637, 3.161, 12.233], [4.317, 8.7, 9.695], [0.344, 5.976, 6.048], [9.718, 9.804, 5.237], [1.665, 2.404, 10.111], [4.152, 6.838, 7.735], [7.251, 0.693, 5.121], [9.855, 4.66, 10.722], [0.529, 8.757, 7.356], [6.867, 10.069, 11.177], [0.458, 9.596, 8.728], [3.5, 6.407, 6.308], [5.873, 5.528, 11.577], [6.832, 5.11, 6.598], [0.654, 3.058, 7.78], [5.507, 4.121, 6.467], [6.707, 10.356, 9.59], [9.334, 8.486, 11.023], [7.91, 5.531, 8.976], [6.113, 8.684, 7.741], [0.612, 3.311, 12.949], [5.526, 3.532, 9.541], [8.67, 5.714, 10.38], [4.323, 5.068, 5.851], [10.086, 8.479, 12.485], [3.026, 9.315, 10.473], [5.49, 4.257, 12.479], [5.189, 3.599, 7.975], [0.437, 2.094, 9.098], [5.562, 2.706, 5.595], [7.489, 5.718, 11.482], [8.28, 10.356, 7.324], [7.685, 0.911, 11.621], [6.818, 10.139, 8.008], [4.544, 0.043, 5.205], [3.099, 2.003, 10.778], [4.46, 3.23, 13.204], [5.549, 9.642, 12.038], [9.79, 9.541, 9.874], [5.759, 1.071, 5.758], [3.595, 9.379, 7.355], [5.237, 6.928, 12.061], [4.415, 2.462, 10.0], [9.48, 6.137, 6.978], [3.259, 2.636, 12.247], [8.721, 3.647, 7.329], [3.735, 7.748, 5.346], [1.711, 9.016, 9.609], [0.486, 8.895, 5.721], [9.516, 2.06, 9.933], [9.487, 7.087, 10.291], [1.92, 6.02, 6.526], [4.563, 8.34, 8.159], [6.999, 2.965, 10.011], [1.916, 9.595, 5.277], [5.327, 5.044, 10.115], [0.292, 7.362, 5.152], [4.633, 8.348, 12.541], [8.191, 2.307, 10.912], [8.717, 0.44, 5.853], [3.476, 9.358, 5.727], [0.119, 4.393, 5.57], [10.071, 3.192, 6.564], [9.967, 4.186, 12.313], [9.642, 1.796, 5.851], [0.574, 0.648, 8.352], [3.137, 8.561, 11.897], [3.082, 0.389, 10.802], [3.787, 3.982, 14.418], [8.234, 5.179, 7.465], [7.799, 8.776, 11.367], [5.866, 0.78, 7.354], [6.37, 5.956, 22.319], [4.381, 8.335, 14.135], [4.621, 7.069, 22.028], [4.476, 4.333, 16.313], [6.369, 4.583, 23.791], [4.523, 4.399, 19.743], [1.122, 3.292, 23.419], [7.836, 8.072, 19.467], [2.872, 4.583, 23.79], [8.196, 2.799, 18.454], [8.121, 8.542, 23.415], [2.898, 1.914, 18.099], [1.124, 9.797, 21.832], [2.783, 2.943, 16.499], [7.933, 4.31, 19.844], [0.083, 4.007, 17.853], [2.87, 5.956, 22.316], [2.87, 9.833, 23.791], [9.871, 0.709, 22.315], [9.871, 4.585, 23.792], [2.871, 2.142, 23.846], [6.371, 7.392, 23.844], [1.152, 9.974, 19.59], [1.122, 4.547, 21.835], [0.718, 9.133, 16.508], [9.76, 5.352, 20.209], [7.213, 7.41, 16.612], [6.236, 3.102, 20.058], [1.88, 9.988, 14.826], [8.119, 4.547, 21.836], [8.121, 3.292, 23.418], [4.71, 3.152, 18.132], [9.871, 2.144, 23.843], [2.87, 7.392, 23.841], [4.621, 1.82, 22.028], [9.871, 7.395, 23.843], [1.58, 0.355, 17.786], [10.271, 9.098, 18.338], [4.908, 5.645, 18.162], [8.119, 9.797, 21.831], [9.163, 2.414, 16.012], [9.916, 0.438, 20.222], [6.118, 5.122, 15.445], [2.826, 0.625, 20.182], [8.12, 7.071, 22.027], [3.025, 5.846, 20.097], [6.404, 5.686, 20.209], [6.28, 1.814, 18.447], [5.052, 8.186, 18.654], [7.87, 5.211, 18.056], [8.33, 9.894, 19.522], [6.37, 0.706, 22.318], [7.998, 7.074, 14.066], [2.549, 3.434, 19.415], [9.87, 9.835, 23.784], [1.122, 8.542, 23.415], [4.62, 9.794, 21.834], [1.122, 1.824, 22.028], [6.658, 6.925, 18.425], [1.052, 4.944, 19.398], [4.622, 4.545, 21.833], [6.372, 2.142, 23.844], [6.372, 9.833, 23.79], [4.621, 8.54, 23.417], [2.682, 8.647, 19.448], [8.121, 1.823, 22.027], [2.87, 0.706, 22.319], [3.238, 7.008, 18.104], [1.12, 7.072, 22.026], [4.416, 9.759, 19.698], [9.87, 5.957, 22.319], [4.622, 3.291, 23.417], [1.323, 6.479, 18.223], [6.158, 2.268, 16.371], [7.525, 6.112, 15.496], [8.928, 5.018, 15.74], [8.506, 0.798, 16.183], [10.086, 5.641, 13.106], [0.18, 7.598, 15.165], [2.822, 8.505, 16.65], [7.763, 0.306, 17.719], [3.454, 9.36, 15.224], [5.842, 1.167, 15.062], [6.459, 0.291, 20.017], [7.405, 0.393, 14.853], [3.22, 5.823, 16.406], [5.366, 1.929, 13.583], [4.56, 0.131, 15.616], [9.704, 7.244, 13.767], [4.557, 0.633, 18.268], [8.967, 3.856, 17.136], [0.256, 0.871, 13.413], [1.201, 4.722, 15.293], [9.865, 10.324, 15.699]]}, "run_times": ["melt and quench of 2 cells with the learned potential PET-MAD, 64 runs (166 atoms): 2,185 to 6,612 s each on 4 vCPUs (AMD EPYC, Intel Xeon).", "r²SCAN relaxation, 128 runs (166 atoms): 106 to 1,053 s each on 16 vCPUs (AMD EPYC, Intel Xeon).", "HSE06 single point, 4 runs (166 atoms): 388 to 528 s each on 16 vCPUs (AMD EPYC)."]}